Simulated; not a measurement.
{"formula": "Ba4Ir2O9", "space_group": "P-3m1", "property": "magnetic ordering temperature, exchange couplings and magnons", "method": {"name": "r²SCAN linear response, with a classical Monte Carlo", "program": "The DFT code and UppASD 6.0.2"}, "notes": ["These values belong to the calculated collinear order, which may well not be the real one, and another order would have others.", "The spins are turned slightly, with all the electrons free to relax, and the energy is mapped on E = −Σ J e·e over pairs of unit vectors, so a positive J favours parallel spins.", "The Curie–Weiss temperature is much rougher than an ordering temperature, and can have the wrong sign where couplings compete.", "A coupling's neighbours are the number of such pairs that an atom of its first site has, on average.", "An element's sites are numbered as they come in the structure.", "The values leave out spin–orbit coupling.", "The remaining notes are on the crystal's structure and ground state.", "Without a U, r²SCAN can turn an insulating oxide or halide with moments into a metal.", "The magnetic orders were compared without spin–orbit coupling, which is strong on Ir, and can change which is lowest.", "r²SCAN can give a metal moments that are too large, or that the real one lacks, and can choose the wrong order."], "caution": "Some of these results are doubtful; see the notes after them.", "values": {"curie_temperature_K": 229, "mean_field_temperature_K": 542, "curie_weiss_temperature_K": 542, "model_keeps_the_order": true, "magnon_bandwidth_meV": 269, "spin_wave_stiffness_meV_Å2": 170, "exchange_stiffness_pJ_per_m": 1.1, "mean_spins_with_what_they_induce_μB": {"Ir": 2.0}, "chief_couplings": [{"pair": "Ir–Ir", "distance_Å": 4.12, "neighbours": 3, "J_meV": 48.0}, {"pair": "Ir–Ir", "distance_Å": 5.85, "neighbours": 6, "J_meV": 0.8}, {"pair": "Ir–Ir", "distance_Å": 6.62, "neighbours": 3, "J_meV": 0.8}, {"pair": "Ir–Ir", "distance_Å": 7.16, "neighbours": 3, "J_meV": -2.5}]}, "structure": {"cell": {"a": 5.855, "c": 8.04}, "sites": [["Ba", "1a", 0, 0, 0], ["Ba", "1b", 0, 0, 0.5], ["Ba", "2d", "1/3", "2/3", 0.2744], ["Ir", "2d", "1/3", "2/3", 0.8539], ["O", "3e", 0.5, 0, 0], ["O", "6i", 0.1791, 0.8209, 0.7198]], "relaxed_in": "r²SCAN", "starting_structure": "a calculated one, made by putting other elements into a structure from the Materials Project or the Crystallography Open Database and relaxing it with the learned potential PET-OMat"}, "ground_state": {"method": "r²SCAN", "program": "dft", "energy_above_hull_meV_per_atom": 24, "magnetic_order": "ferromagnetic", "kind_of_order_is_decided_in_this_method": false}, "notes_on_the_results": {"notes": ["An oxide or a halide without a gap is often a false metal, whose couplings can be far from the real crystal's.", "In this calculation it is a metal. The moments on O1 (0.20 μB) and O2 (0.17 μB) count as induced, and not as spins. Induced moments are by Hirshfeld's partitioning.", "All of one atom's couplings add up to: Ir +140 meV. The model fades them out between 12 and 24 Å, and each sum is of the faded ones, though the chief couplings are given whole.", "In the model this order is stable against every small turn, so no spiral, canting or other order lies lower.", "The magnons are from linear spin-wave theory without anisotropy. Their stiffness is the geometric mean of three principal values that run from 49 to 320 meV Å². The higher magnons would be broadened by the electrons' spin flips.", "The response is on a k-mesh of 450 points, with a smearing of 0.1 eV.", "A metal's distant couplings converge slowly. In our test on 142 metals of up to 16 atoms, by the force theorem, a k-mesh 1.5 times as fine, with the couplings faded out by 36 Å, changed the mean-field temperature by a median 1%. It changed those stiffnesses and magnon speeds that we would give as values by a median 3%, and one in ten by over 14%, and it reversed the order's stability against small turns in 9 of the metals.", "The remaining notes are on the crystal's structure and ground state.", "The magnetic order is undecided, since the lowest states are too close to rank with confidence.", "The Ir ions lie on a symmetry axis and, by a rough count from the net moment, may have their d level partly filled, and no run started from a Jahn–Teller distortion that alternates from ion to ion. So r²SCAN could have missed a gap that needs such a distortion, or an order of the orbitals or charges.", "Spin–orbit coupling takes the ground state's density of states at the Fermi level from 0.17 to 0.21 per eV per atom.", "By the formula's charges, its Ir has four 5d electrons, and in an octahedron spin–orbit coupling usually leaves such an ion with no moment (J = 0). So the real crystal may well have no moments on Ir, and no order of them. In our tests K₂OsBr₆ and Ba₂YIrO₆ kept their moments even with the coupling, though both are really non-magnetic (Warzanowski et al., doi:10.1103/PhysRevB.108.125120, 2023; and Hammerath et al., arXiv:1707.06027, 2017)."]}, "run_times": {"this_property": ["r²SCAN single point (15 atoms, 100 k-points, spin-polarised, light settings): 22 s on 4 vCPUs (Intel Xeon).", "r²SCAN single point with exchange couplings (15 atoms, 450 k-points, spin-polarised): 9.4 min on 8 vCPUs (Intel Xeon).", "UppASD, classical Heisenberg Monte Carlo temperature scan with the model's ground state and spin waves (2 spins and 490 couplings per cell, supercells of some thousands of spins): 4.8 min on 2 vCPUs (Intel Xeon).", "Together these used 86 vCPU-minutes."]}}